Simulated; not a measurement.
{"formula": "KBaFeO3", "space_group": "Cmce", "property": "lattice thermal conductivity", "of": {"temperature_K": 600}, "method": {"name": "the phonons' Boltzmann equation with three-phonon, four-phonon and isotope scattering but none by spins, and wave-like tunnelling between branches, on forces from r²SCAN+U", "program": "The DFT code, phono3py 4.13 and FourPhonon 1.3, with our own scripts for the force constants", "known_error": "In our tests near 300 K, some in PBEsol, crystals that were too anharmonic for this method or had imaginary modes came out at 0.3 to 4 times the measured value."}, "notes": ["The forces are those of the antiferromagnetic state that was calculated, at 0 K. Heat that the spins carry is left out, and so is their scattering of phonons. That scattering would lower the lattice's part, above all where the spins are disordered. In our test at 300 K, MnF₂, MnO and MnTe, and NiO and Fe₂O₃ with a U, came out at 0.7 to 1.4 times their measured conductivities, but Cr₂O₃ at 3.4 times.", "An element's sites are numbered in the order in which the structure lists them.", "Wavevectors q are in the reciprocal axes of the conventional cell.", "The remaining notes are on the crystal's structure and ground state.", "In our tests on oxides, the gap in r²SCAN with a U missed measured ones by 0.5 eV on average, and was about as often too wide as too narrow.", "r²SCAN+U can choose the wrong magnetic order, or give one to a crystal that really has none."], "caution": "Some of these results are doubtful; see the notes after them.", "values": {"conductivity_W_per_m_K": null}, "structure": {"cell": {"a": 5.813, "b": 11.56, "c": 12.803}, "sites": [["K", "8f", 0, 0.0479, 0.1416], ["Ba", "8f", 0, 0.1434, 0.5808], ["Fe", "8f", 0, 0.2304, 0.3365], ["O", "8e", 0.25, 0.2685, 0.25], ["O", "8f", 0, 0.0753, 0.3764], ["O", "8f", 0, 0.1703, 0.9511]], "relaxed_in": "r²SCAN+U (U = 2.5 eV on Fe)", "starting_structure": "a measured one from the Crystallography Open Database"}, "ground_state": {"method": "r²SCAN+U", "program": "dft", "energy_above_hull_meV_per_atom": 0, "magnetic_order": "antiferromagnetic"}, "notes_on_the_results": {"notes": ["The conductivity isn't settled, since in displacements as large as thermal motion's at 600 K the cubic forces are 30.1% of the harmonic ones, and we trust force constants of the lattice at rest only up to 30%. The fitted force constants give no imaginary phonon.", "Its phonons' widths are on average 17.2% of their frequencies, counting none as over 100%, where we trust this perturbation theory only up to 8%. Without four-phonon scattering, whose calculated rates are unsure once they are so high, the mean width would be 9.1%. The solution itself came to 0.78 W/(m K), as a mean over directions. That and the figures below may be far off, and count as no values. In our tests, crystals that were too anharmonic mostly came out at 0.4 to 0.9 times their measured conductivities, but CuI at 4 times. The force constants were fitted to the forces in 30 randomly displaced supercells, with Born charges found by perturbation theory with PBEsol+U, on the crystal as relaxed in that, with a U of 3.5 eV on Fe.", "By direction, the solution came to 0.90 W/(m K) along a, 0.68 along b and 0.75 along c.", "The heat capacity is 2.21 MJ/(m³ K). In displacements as large as classical thermal motion's, the cubic forces are 30% of the harmonic ones. The strongest bonds set that figure, which says little of a loosely held atom. Over all the modes, most of which carry little heat, the phonons' widths are on average 17.2% of their frequencies, and would be 9.1% without four-phonon scattering. Four-phonon collisions make 39% of the scattering of those that carry the heat.", "Half of the heat is carried by phonons below 60 cm⁻¹, and nine tenths below 617, in a spectrum that reaches 778 and whose widest gap runs from 389 to 572. Half is carried by free paths of over 0.97 nm, in modes that hold 2.1% of the heat capacity. Half is carried by phonons that are faster than 2.2 km/s, and half by those that live longer than 0.52 ps. These medians follow whichever modes still carry the heat, so more scattering can raise them.", "By frequency, in steps of 100 cm⁻¹ from zero, the shares of the heat are 60, 11, 10, 5, 0, 1 and 8%, with 5% above 700. By branch, counted from the lowest at each wavevector, the first 6 carry 14, 20, 8, 3, 2 and 1%, and the other 66 together 53%.", "These are the 8 modes with the largest shares of the heat on this mesh of 270 wavevectors, each with its number of equivalent wavevectors, its frequency, speed and lifetime, and their joint share: branch 2 at q = (0, 1/5, 0), ×2, 13 cm⁻¹, 2.3 km/s, 33 ps, 5.5%; branch 3 at q = (0, 1/5, 0), ×2, 27 cm⁻¹, 4.5 km/s, 4.0 ps, 2.5%; branch 7 at q = (0, 1/5, 1/3), ×4, 51 cm⁻¹, 3.1 km/s, 2.7 ps, 2.1%; branch 2 at q = (0, 0, 1/3), ×2, 20 cm⁻¹, 2.4 km/s, 6.5 ps, 2.1%; branch 2 at q = (1/9, 1/5, 0), ×4, 23 cm⁻¹, 2.6 km/s, 4.4 ps, 1.9%; branch 1 at q = (1/9, 1/5, 0), ×4, 20 cm⁻¹, 2.5 km/s, 3.9 ps, 1.5%; branch 7 at q = (1/9, 1/5, 1/3), ×8, 57 cm⁻¹, 3.1 km/s, 1.1 ps, 1.5%; branch 1 at q = (1/9, 0, 0), ×2, 13 cm⁻¹, 2.1 km/s, 8.7 ps, 1.4%. The modes nearest Γ also stand for the longer waves that the mesh misses, so their shares, and those of the lowest frequencies, depend on the mesh. The four-phonon rates are sampled at random, so the lifetime and share of a mode that is scattered mostly that way can be far off.", "It would be 34% higher without four-phonon scattering, the same with one isotope of each element, and the same by relaxation times, which treat every collision as resisting the flow. Tunnelling between modes gives 60% of it, or 0.46 W/(m K), which is left out of the shares of the heat above. Our own correction for the longest sound waves, which phono3py's mesh samples poorly, gives 4% of the conductivity. In grains of 100 nm, whose walls scatter every phonon, it is 0.76 W/(m K), or 97% as much. That includes 0.46 W/(m K) of tunnelling, which was calculated again with the walls' scattering added to the modes' widths. Of the heat in those grains, tunnelling aside, half is carried below 68 cm⁻¹ and nine tenths below 621, and the lowest three branches carry 39%. With tunnelling, the conductivity within such a grain is 0.89 W/(m K) along a, 0.64 along b and 0.74 along c. Tunnelling isn't calculated again for the mean values without four-phonon scattering and with one isotope of each element, but is held at 0.46 W/(m K).", "By the fitted force constants, the lowest optical mode at Γ is 36 cm⁻¹, moving the atoms mostly along a, with 59% of its kinetic energy on Ba, 23% on O (13% on O1) and 13% on K; and the lowest mode of the waves that double the cell, at q = (0, 0, 1/2), is 22 cm⁻¹, moving the atoms mostly along a, with 56% of its kinetic energy on Ba, 19% on O (10% on O1), 13% on Fe and 12% on K. Under 40 cm⁻¹ the fit can be off by tens of cm⁻¹, and can hide a weak instability. A mode can be low because its atoms are heavy, so these shares needn't show which atom is held most loosely.", "At 600 K its phonons are strongly damped. Heat then also shifts their frequencies, which is left out, and can change the value by a third or more.", "A separate calculation of its harmonic spectrum, by frozen waves, found no imaginary mode at its own wavevectors."]}, "run_times": {"this_property": ["Drawing of randomly displaced supercells: 3 s on 4 vCPUs (Intel Xeon).", "r²SCAN+U single point, 34 runs (spin-polarised): from 25 s (144 atoms, 1 k-point) to 2.2 min (240 atoms, 2 k-points) on 16 vCPUs (AMD EPYC), summing to 37 min.", "PBEsol+U single point (48 atoms, 12 k-points, spin-polarised): 39 s on 4 vCPUs (AMD EPYC).", "PBEsol+U single point (48 atoms, 60 k-points, spin-polarised): 26 s on 16 vCPUs (AMD EPYC).", "PBEsol+U relaxation (48 atoms, 12 k-points, spin-polarised, 5 steps): 27 s on 16 vCPUs (AMD EPYC).", "PBEsol+U single point with band energies, 3 runs (48 atoms, 60 k-points, spin-polarised): from 38 s (bands at 12 k-points) to 75 s (bands at 52 k-points) on 16 vCPUs (AMD EPYC), summing to 2.6 min.", "PBEsol+U DFPT permittivity and Born charges with their ground state (48 atoms, 24 k-points, further k-points of its own for the field's response, spin-polarised): 1.8 min on 16 vCPUs (AMD EPYC).", "phono3py and FourPhonon, phonon Boltzmann transport with three-phonon scattering and randomly sampled four-phonon processes, after a fit of force constants to given forces (24 atoms, 270 three-phonon q-points): 4.7 min on 16 vCPUs (Intel Xeon).", "Together these used 12 vCPU-hours."]}}